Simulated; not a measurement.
{"material": "P2₁3 PdGa(110) on P4/mmm MnAl(001)", "family": "joints between two conductors", "design": {"substrate": "MnAl", "film": "PdGa", "fit": 1}, "method": "One abrupt interface between two stoichiometric slabs in vacuum, at 0 K, with the film strained to the substrate. Indices are on the axes of each space group's standard setting. Each crystal was relaxed beforehand in r²SCAN+rVV10 in VASP. The learned potential PET-MAD ranked its faces and endings, and with D3 chose the arrangement, and but for magnetic metals and some other magnets set the film's thinning and inner displacements and each slab's far face, which DFT holds as they are. r²SCAN+rVV10 in our DFT code (PAW, 480 eV, dipole correction) relaxed up to 6 Å on each side of the interface, and the same atoms of each slab alone, for up to three pairs of endings. The values are those of the pair with the highest work of separation less the cost of its two cuts, which is the potential's less what the bare slabs gain in DFT.", "check_against_measurements": {"summary": "The works were compared with published values for 30 pairs. The 6 pairs of solid elements, whose values rest on estimated surface energies, were 0.27 J/m² off (root mean square), but the 24 of a metal on a carbide, nitride or boride, mostly measured as liquid drops and then raised by 28% (the median by which the solid metals' calculated surface energies exceed their liquids' measured surface tensions), were 1.3 J/m² too high on average, and their differences hardly beat predicting none (1.15 against 1.26 J/m²). The work functions of 41 faces, nearly all of elements, were 0.31 eV off, and 0.11 eV too low on average. Works between other compounds, and the distance, are unchecked. About a fifth of the library was added after this comparison: most of its magnets, ordered alloys and semimetals, every crystal of over 24 atoms, and those with Pr, Nd or a noble gas.", "properties": {"work of separation": {"bar": "missed, with an error in a change of 1.18 J/m², against a bar of 0.45 and 1.44 for predicting no change", "least_change_taken_as_resolved": "1.45 J/m²"}, "contact potential": {"bar": "missed, with an error in a change of 0.41 eV, against a bar of 0.30 and 0.82 for predicting no change", "least_change_taken_as_resolved": "0.45 eV"}}}, "warnings": ["r²SCAN often makes a magnetic metal's moments too large, as it may MnAl's.", "Nothing tests how far the two crystals would react in time, or whether this interface could be grown. Other faces, endings or oxygen contents can give very different values."], "substrate": {"formula": "MnAl", "space_group": "P4/mmm", "lattice_lengths_A": [2.79, 2.79, 3.52], "face": "(001)", "cells_in_the_ending": 1, "outer_planes_before_relaxing": "Mn, Al at 1.8 Å", "on_the_relaxed_bare_face": "each element's outermost atom lies at a depth of 0.0 Å for Mn and 1.8 Å for Al", "bare_work_function_eV": 3.83}, "film": {"formula": "PdGa", "space_group": "P2_13", "lattice_lengths_A": [4.889, 4.889, 4.889], "face": "(110)", "cells_in_the_ending": 1, "outer_planes_before_relaxing": "PdGa, Pd₂ at 0.9 Å, PdGa at 1.7 Å, Ga at 2.4 Å", "on_the_relaxed_bare_face": "each element's outermost atom lies at a depth of 0.0 Å for Ga and 0.1 Å for Pd", "note": "The lattice lengths are the unstrained crystal's, and the bare levels the strained film's.", "bare_work_function_eV": 4.6}, "fit": "2 cells of PdGa(110) on 9 of MnAl(001), with [1-1-1] along [100], in 70.1 Å² and 136 atoms; the film is strained by +4.8% and −1.1% in the plane and −1.7% along its normal", "values": {"work_of_separation_J_per_m2": 3.09, "shortest_distance_across_A": 2.46, "contact_potential_eV": 0.77}, "standard_errors": {"work_of_separation_J_per_m2": 0.16, "contact_potential_eV": 0.09, "shortest_distance_across_A": 0.02}, "definitions": {"work_of_separation_J_per_m2": "The energy to part the interface into two relaxed slabs, with the film still strained.", "shortest_distance_across_A": "The shortest distance between an atom of the substrate and one of the film.", "contact_potential_eV": "The film's work function less the substrate's, on the bare faces that join.", "standard_errors": "Rough allowances for tied endings, a field in a slab, charge in r²SCAN's bands or a semimetal's gap on the k-mesh. They aren't statistical, and leave out the method's own error."}, "search": ["the learned potential PET-MAD, with D3's dispersion, relaxed 48 placings of 6 pairs of endings, and has a work of separation of 3.95 J/m² for this one", "MnAl ends, before relaxing and in one cell of its face, in Mn, Al at 1.8 Å", "PdGa ends, before relaxing and in one cell of its face, in PdGa, Pd₂ at 0.9 Å, PdGa at 1.7 Å, Ga at 2.4 Å", "PdGa is chiral, and the search may have laid it in either hand", "the potential has no spin, and was given Cr in place of Mn", "in the search, magnetic MnAl kept its bulk's structure throughout"], "other_endings": ["in the same DFT with PdGa ending in Ga, Ga at 0.4 Å, PdGa at 1.1 Å, Pd₂ at 2.0 Å, which ranks 0.06 J/m² behind: contact potential +0.62 eV and work of separation 3.01 J/m², with a bare work function of 4.45 eV for PdGa and Ga–Mn nearest across (its joined cell's furthest atom, of Pd, moved 1.70 Å; less sure, for a rearranged joined cell)", "in the same DFT with PdGa ending in Ga, PdGa at 0.6 Å, Pd₂ at 1.5 Å, PdGa at 2.4 Å, which ranks 0.21 J/m² behind: contact potential +0.95 eV and work of separation 2.77 J/m², with a bare work function of 4.78 eV for PdGa and Ga–Mn nearest across (its joined cell's furthest atom, of Ga, moved 1.32 Å; less sure, for a rearranged joined cell)", "another pair of endings ties with the first, in this ranking or in the potential's alone, so its values could have come first"], "bonding": "shortest distance across 2.46 Å (Pd–Mn, the film's atom first); contacts within 1.17 times their covalent radii and 0.7 Å of both atoms' shortest: Pd–Mn 28.5 per nm² at 2.46–3.10 Å, Ga–Mn 12.8 per nm² at 2.47–3.00 Å", "magnetism": ["bulk MnAl is antiferromagnetic, with 3.1 µB on Mn, which came lowest from 6 collinear starts in VASP's r²SCAN before it was relaxed, by 30 meV for each magnetic atom; longer and non-collinear orders weren't tried, and the real crystal's may differ", "in our DFT code's spheres, which differ from VASP's, its magnetic atoms nearest the interface have 3.2 to 4.0 µB on Mn, against 3.8 µB on Mn at the bare face; inside the slab they have 3.1 µB on Mn", "MnAl's cells are counted as magnetic ones, and its slab's moments needn't cancel", "with spins started as in the bulk, the joined cell has 4.5 µB, and its parts 8.4"], "moments_of_the_structures_atoms_bohr_magnetons": [0.02, -3.1, -0.01, 3.07, -0.01, -3.12, -0.0, 3.52, 0.02, -3.09, -0.0, 3.06, -0.0, -3.11, -0.0, 3.3, 0.02, -3.09, -0.0, 3.07, -0.0, -3.1, -0.0, 3.24, 0.02, -3.09, -0.0, 3.06, -0.0, -3.13, 0.0, 3.91, 0.02, -3.09, -0.01, 3.06, -0.0, -3.16, -0.0, 3.97, 0.02, -3.09, -0.0, 3.06, -0.01, -3.13, 0.0, 4.01, 0.02, -3.1, -0.01, 3.07, -0.01, -3.13, -0.01, 3.43, 0.02, -3.09, -0.0, 3.06, -0.0, -3.15, -0.0, 3.51, 0.02, -3.1, -0.0, 3.08, -0.0, -3.17, -0.01, 3.82, 0.0, 0.0, 0.0, 0.0, -0.0, 0.0, -0.0, -0.0, -0.0, -0.0, 0.0, -0.0, 0.0, -0.0, -0.0, 0.0, -0.0, -0.0, -0.01, -0.0, -0.0, -0.0, 0.0, -0.01, -0.0, -0.01, 0.03, -0.01, 0.12, 0.1, 0.16, -0.04, -0.0, -0.0, 0.0, 0.0, -0.0, 0.0, -0.0, -0.0, -0.0, -0.0, -0.0, -0.0, 0.0, -0.0, -0.0, -0.0, 0.0, -0.0, -0.0, -0.0, -0.01, -0.0, -0.0, -0.0, -0.0, -0.01, 0.0, -0.01, 0.07, 0.06, 0.16, -0.05], "structure": {"cell_A": [[-8.371, 0.0, 0.0], [-2.79, -8.371, 0.0], [0.0, 0.0, 40.32]], "symbols": "Al Mn Al Mn Al Mn Al Mn Al Mn Al Mn Al Mn Al Mn Al Mn Al Mn Al Mn Al Mn Al Mn Al Mn Al Mn Al Mn Al Mn Al Mn Al Mn Al Mn Al Mn Al Mn Al Mn Al Mn Al Mn Al Mn Al Mn Al Mn Al Mn Al Mn Al Mn Al Mn Al Mn Al Mn Al Mn Al Mn Ga Ga Pd Ga Pd Pd Pd Ga Ga Ga Pd Ga Pd Pd Pd Ga Ga Ga Pd Ga Pd Pd Pd Ga Ga Ga Pd Ga Pd Pd Pd Ga Ga Ga Pd Ga Pd Pd Pd Ga Ga Ga Pd Ga Pd Pd Pd Ga Ga Ga Pd Ga Pd Pd Pd Ga Ga Ga Pd Ga Pd Pd Pd Ga", "substrate_atoms": 72, "positions_from_the_learned_potential_A": [[-6.98, -4.19, 6.88], [-8.37, -5.58, 8.64], [-6.98, -4.19, 10.4], [-8.37, -5.58, 12.16], [-6.98, -4.19, 13.92], [-8.37, -5.58, 15.68], [-6.98, -4.19, 17.44], [-8.37, -5.58, 19.2], [-6.98, -1.4, 6.88], [-8.37, -2.79, 8.64], [-6.98, -1.4, 10.4], [-8.37, -2.79, 12.16], [-6.98, -1.4, 13.92], [-8.37, -2.79, 15.68], [-6.98, -1.4, 17.44], [-8.37, -2.79, 19.2], [-4.19, -4.19, 6.88], [-5.58, -5.58, 8.64], [-4.19, -4.19, 10.4], [-5.58, -5.58, 12.16], [-4.19, -4.19, 13.92], [-5.58, -5.58, 15.68], [-4.19, -4.19, 17.44], [-5.58, -5.58, 19.2], [-4.19, -1.4, 6.88], [-5.58, -2.79, 8.64], [-4.19, -1.4, 10.4], [-5.58, -2.79, 12.16], [-4.19, -1.4, 13.92], [-5.58, -2.79, 15.68], [-4.19, -1.4, 17.44], [-5.58, -2.79, 19.2], [-6.98, -6.98, 6.88], [-5.58, 0.0, 8.64], [-6.98, -6.98, 10.4], [-5.58, 0.0, 12.16], [-6.98, -6.98, 13.92], [-5.58, 0.0, 15.68], [-6.98, -6.98, 17.44], [-5.58, 0.0, 19.2], [-1.4, -4.19, 6.88], [-2.79, -5.58, 8.64], [-1.4, -4.19, 10.4], [-2.79, -5.58, 12.16], [-1.4, -4.19, 13.92], [-2.79, -5.58, 15.68], [-1.4, -4.19, 17.44], [-2.79, -5.58, 19.2], [-1.4, -1.4, 6.88], [-2.79, -2.79, 8.64], [-1.4, -1.4, 10.4], [-2.79, -2.79, 12.16], [-1.4, -1.4, 13.92], [-2.79, -2.79, 15.68], [-1.4, -1.4, 17.44], [-2.79, -2.79, 19.2], [-4.19, -6.98, 6.88], [-2.79, 0.0, 8.64], [-4.19, -6.98, 10.4], [-2.79, 0.0, 12.16], [-4.19, -6.98, 13.92], [-2.79, 0.0, 15.68], [-4.19, -6.98, 17.44], [-2.79, 0.0, 19.2], [-9.77, -6.98, 6.88], [0.0, 0.0, 8.64], [-9.77, -6.98, 10.4], [0.0, 0.0, 12.16], [-9.77, -6.98, 13.92], [0.0, 0.0, 15.68], [-9.77, -6.98, 17.44], [0.0, 0.0, 19.2], [-3.29, -4.17, 33.44], [-5.83, -3.58, 33.18], [-4.87, -6.06, 32.52], [-8.62, -4.29, 32.45], [-2.14, -2.51, 31.92], [-4.91, -1.63, 31.62], [-6.53, -4.13, 30.78], [-3.98, -4.11, 30.83], [-5.77, -6.55, 30.21], [-2.96, -1.39, 29.8], [-2.09, -3.96, 29.16], [-5.75, -2.27, 29.16], [-4.89, -4.71, 28.44], [-7.7, -3.68, 28.2], [-3.72, -2.04, 27.45], [-6.77, -6.21, 27.48], [-2.95, -4.48, 26.82], [-5.74, -3.46, 26.38], [-4.88, -6.03, 25.76], [-8.51, -4.37, 25.78], [-2.03, -2.62, 25.05], [-4.85, -1.63, 24.86], [-6.54, -4.25, 24.06], [-3.93, -4.05, 24.12], [-5.71, -6.63, 23.35], [-2.92, -1.27, 23.11], [-1.42, -4.13, 21.01], [-5.54, -2.54, 22.55], [-4.23, -4.24, 21.05], [-7.04, -4.16, 21.11], [-4.06, -1.46, 20.86], [-6.92, -6.86, 20.85], [-8.87, -8.35, 33.44], [-3.04, -7.76, 33.18], [-7.66, -1.88, 32.52], [-3.04, -0.1, 32.45], [-7.72, -6.7, 31.92], [-2.12, -5.81, 31.62], [-3.74, -8.32, 30.78], [-9.56, -8.29, 30.83], [-8.56, -2.36, 30.21], [-8.54, -5.58, 29.8], [-7.67, -8.14, 29.16], [-2.96, -6.46, 29.16], [-7.68, -0.53, 28.44], [-4.91, -7.87, 28.2], [-9.3, -6.23, 27.45], [-1.18, -2.02, 27.48], [-5.74, -0.29, 26.82], [-2.95, -7.64, 26.38], [-7.69, -1.88, 25.7], [-2.91, -0.17, 25.78], [-7.68, -6.78, 25.12], [-2.05, -5.76, 24.86], [-3.74, -8.23, 23.95], [-9.65, -8.3, 24.24], [-8.44, -2.51, 23.19], [-8.49, -5.57, 22.88], [-7.82, -8.15, 22.7], [-2.85, -5.8, 22.55], [-7.11, -1.33, 21.08], [-4.32, -7.11, 21.12], [-9.75, -6.96, 20.92], [-1.35, -1.39, 20.94]], "relaxed_positions_A": [[-6.98, -4.19, 6.88], [-8.37, -5.58, 8.64], [-6.98, -4.19, 10.4], [-8.37, -5.58, 12.16], [-6.98, -4.19, 13.92], [-8.39, -5.6, 15.7], [-6.95, -4.16, 17.39], [-8.34, -5.45, 19.18], [-6.98, -1.4, 6.88], [-8.37, -2.79, 8.64], [-6.98, -1.4, 10.4], [-8.37, -2.79, 12.16], [-6.98, -1.4, 13.92], [-8.36, -2.77, 15.69], [-6.95, -1.36, 17.5], [-8.36, -2.78, 19.08], [-4.19, -4.19, 6.88], [-5.58, -5.58, 8.64], [-4.19, -4.19, 10.4], [-5.58, -5.58, 12.16], [-4.19, -4.19, 13.92], [-5.57, -5.58, 15.71], [-4.19, -4.21, 17.45], [-5.63, -5.61, 19.1], [-4.19, -1.4, 6.88], [-5.58, -2.79, 8.64], [-4.19, -1.4, 10.4], [-5.58, -2.79, 12.16], [-4.19, -1.4, 13.92], [-5.57, -2.77, 15.67], [-4.22, -1.42, 17.51], [-5.64, -2.95, 19.51], [-6.98, -6.98, 6.88], [-5.58, 0.0, 8.64], [-6.98, -6.98, 10.4], [-5.58, 0.0, 12.16], [-6.98, -6.98, 13.92], [-5.59, -0.01, 15.67], [-7.02, -7.0, 17.45], [-5.56, -0.02, 19.62], [-1.4, -4.19, 6.88], [-2.79, -5.58, 8.64], [-1.4, -4.19, 10.4], [-2.79, -5.58, 12.16], [-1.4, -4.19, 13.92], [-2.79, -5.59, 15.65], [-1.41, -4.21, 17.41], [-3.01, -5.53, 19.74], [-1.4, -1.4, 6.88], [-2.79, -2.79, 8.64], [-1.4, -1.4, 10.4], [-2.79, -2.79, 12.16], [-1.4, -1.4, 13.92], [-2.8, -2.8, 15.7], [-1.38, -1.38, 17.42], [-2.71, -2.86, 19.14], [-4.19, -6.98, 6.88], [-2.79, 0.0, 8.64], [-4.19, -6.98, 10.4], [-2.79, 0.0, 12.16], [-4.19, -6.98, 13.92], [-2.8, -0.0, 15.71], [-4.15, -6.97, 17.47], [-2.8, 0.0, 19.15], [-9.77, -6.98, 6.88], [0.0, 0.0, 8.64], [-9.77, -6.98, 10.4], [0.0, 0.0, 12.16], [-9.77, -6.98, 13.92], [0.02, 0.02, 15.7], [-9.78, -6.97, 17.54], [-0.04, 0.02, 19.4], [-3.25, -4.15, 33.53], [-5.79, -3.56, 33.27], [-4.83, -6.05, 32.61], [-8.58, -4.28, 32.54], [-2.11, -2.5, 32.0], [-4.88, -1.61, 31.7], [-6.49, -4.12, 30.87], [-3.94, -4.09, 30.92], [-5.73, -6.53, 30.29], [-2.92, -1.38, 29.88], [-2.05, -3.94, 29.25], [-5.71, -2.26, 29.25], [-4.86, -4.7, 28.52], [-7.66, -3.67, 28.28], [-3.68, -2.03, 27.54], [-6.73, -6.19, 27.57], [-2.91, -4.46, 26.91], [-5.7, -3.44, 26.47], [-4.85, -6.05, 25.87], [-8.5, -4.35, 25.91], [-2.07, -2.65, 25.15], [-4.87, -1.6, 24.87], [-6.48, -4.12, 24.14], [-3.95, -4.04, 24.12], [-5.74, -6.57, 23.58], [-2.89, -1.29, 23.21], [-2.16, -3.92, 22.24], [-5.77, -2.35, 22.44], [-4.94, -4.69, 21.59], [-7.67, -3.77, 21.38], [-3.89, -1.66, 20.94], [-6.89, -6.38, 21.08], [-8.83, -8.34, 33.53], [-3.0, -7.75, 33.27], [-7.62, -1.86, 32.61], [-3.0, -0.09, 32.54], [-7.69, -6.69, 32.0], [-2.09, -5.8, 31.7], [-3.7, -8.3, 30.87], [-9.52, -8.28, 30.92], [-8.52, -2.35, 30.29], [-8.51, -5.56, 29.88], [-7.63, -8.13, 29.25], [-2.92, -6.44, 29.25], [-7.65, -0.51, 28.52], [-4.87, -7.85, 28.28], [-9.26, -6.21, 27.54], [-1.15, -2.01, 27.57], [-5.7, -0.28, 26.91], [-2.91, -7.63, 26.47], [-7.65, -1.87, 25.85], [-2.94, -0.18, 25.89], [-7.69, -6.76, 25.19], [-2.1, -5.72, 24.87], [-3.68, -8.3, 24.16], [-9.56, -8.26, 24.27], [-8.51, -2.47, 23.51], [-8.55, -5.41, 23.19], [-7.69, -8.15, 22.65], [-3.1, -6.32, 22.59], [-7.58, -0.69, 21.83], [-4.78, -7.76, 21.52], [-9.48, -6.55, 21.14], [-1.29, -1.81, 21.01]], "largest_force_eV_per_A": 0.051}, "notes_on_the_results": {"warnings": ["The MnAl that is made as a ferromagnet has extra Mn (Fang et al., Sci. Rep. 8, 2525), which this crystal lacks."]}, "run_times": ["structure search with the learned potential PET-MAD and D3 (136 atoms): 296 s on 16 vCPUs (AMD EPYC).", "r²SCAN+rVV10 relaxation of a slab in our DFT code, 9 runs (64 to 136 atoms): 47 to 3,649 s each on 16 vCPUs (AMD EPYC, Intel Xeon).", "r²SCAN+rVV10 single point of a slab in our DFT code, 3 runs (136 atoms): 310 to 398 s each on 60 vCPUs (AMD EPYC).", "r²SCAN+rVV10 single point of a slab in our DFT code, 4 runs (64 to 72 atoms): 40 to 116 s each on 16 vCPUs (Intel Xeon)."]}